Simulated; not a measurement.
{"formula": "BaSb(PO4)2", "space_group": "P-3", "property": "orbital make-up of the electronic states", "method": {"name": "r²SCAN, with Löwdin's projections of the states", "program": "our DFT code", "known_error": "In our tests on 61 crystals, our DFT code and VASP agreed within 0.05 eV on a centre and 1 point on a share nine times in ten, but another choice of orbitals often changes a share by 10 to 60% of itself, and typically moves a centre by 0.1 eV, or by 0.3 for an early metal's d and 0.7 for a metal's p."}, "notes": ["Our DFT code projects the states on free atoms' orbitals, made orthogonal by Löwdin's method, and our own script averages over energy, so counts and shares are approximate.", "A shell's centre is the mean energy of the middle 80% of its filled states, over all its element's atoms, and its marks are the means around their 10% and 90% points. Its count includes its share of the bonds, so a formally empty shell has one too.", "Energies are from the valence-band top, and states are counted down to −12 eV, or −17 for Ba 5p and Sb 5s. A shell may have gaps between its marks, so its centre is a mean and needn't be a level. Weight in a distant band can pull a mark far out, and the centre too.", "The shares of the highest filled and the lowest empty state are means over any states that are degenerate with them. Those within 0.3 eV can differ, since a flatter band nearby can outweigh that state.", "The rest of the states lies in shells that aren't named, such as most elements' outer s, or in no orbital, as between the atoms. Most metals' empty p shells aren't projected on, so their neighbours' counts and shares take in part of that weight.", "The empty d shell of Ba is projected on for the shares, and not for the counts.", "The d shell of Ba is wide enough to take in part of the neighbours' states, so its weight in the filled states can be too high.", "These states are calculated without spin–orbit coupling, which would split Ba 5p and Sb 5p.", "The remaining notes are on the crystal's structure and ground state.", "r²SCAN can choose the wrong magnetic order, or give one to a crystal that really has none."], "caution": "Some of these results are doubtful; see the notes after them.", "structure": {"cell": {"a": 4.948, "c": 7.962}, "sites": [["Ba", "1a", 0, 0, 0], ["Sb", "1b", 0, 0, 0.5], ["P", "2d", "1/3", "2/3", 0.2667], ["O", "2d", "1/3", "2/3", 0.0766], ["O", "6g", 0.0561, 0.3541, 0.3301]], "relaxed_in": "r²SCAN", "starting_structure": "a calculated one from the Alexandria database"}, "values": {"filled_shells": {"Ba 5p": {"electrons_per_atom": 6.0, "centre_eV": -12.45, "lower_mark_eV": -12.6, "upper_mark_eV": -11.9}, "Sb 5s": {"electrons_per_atom": 1.3, "centre_eV": -7.68, "lower_mark_eV": -12.4, "upper_mark_eV": 0.0}, "Sb 5p": {"electrons_per_atom": 1.2, "centre_eV": -7.92, "lower_mark_eV": -10.2, "upper_mark_eV": -4.4}, "P 3p": {"electrons_per_atom": 1.0, "centre_eV": -7.01, "lower_mark_eV": -9.0, "upper_mark_eV": -4.5}, "O 2p": {"electrons_per_atom": 5.0, "centre_eV": -4.81, "lower_mark_eV": -8.5, "upper_mark_eV": -2.8}}, "shares_within_0.3_eV_of_the_valence_band_top_percent": {"O 2p": 48, "Sb 5s": 39, "P 3p": 2, "the rest": 10}, "shares_within_0.3_eV_of_the_conduction_band_bottom_percent": {"O 2p": 45, "Sb 5s": 40, "P 3p": 3, "Ba 5d": 1, "the rest": 11}, "shares_of_the_highest_filled_state_percent": {"O 2p": 48, "Sb 5s": 39, "P 3p": 3, "Ba 5d": 1, "the rest": 9}, "shares_of_the_lowest_empty_state_percent": {"O 2p": 43, "Sb 5s": 38, "the rest": 19}}, "ground_state": {"method": "r²SCAN", "program": "our DFT code", "energy_above_hull_meV_per_atom": 82, "magnetic_order": "antiferromagnetic", "kind_of_order_is_decided_in_this_method": false}, "notes_on_the_results": {"notes": ["What a shell has below the lowest energy that is counted, as in the 2s bands of N, O and F, is left out, so its count can be short. That limit may run through a band here, so the marks and centres of Sb 5p may depend on it.", "The highest energy at which Ba 5p holds most of the states is −12.29 eV, with no empty range between that and the next filled states.", "The remaining notes are on the crystal's structure and ground state.", "The magnetic order is undecided, since the lowest states are too close to rank with confidence.", "The gap depends on the order: in r²SCAN and on the same k-points, another state, with a net moment of 1.0 μB per formula unit, has a gap that is 0.17 eV narrower.", "In r²SCAN, a gap as narrow as this crystal's is often half the real one, or less.", "By the formula's charges, its Sb has a partly filled s shell, so in the real crystal those ions may split into two valences, and have no moments. In our tests the lowest forms of BaBiO₃, SrBiO₃ and BiO₂ had two Bi sites and no moments."]}, "run_times": {"this_property": ["Our DFT code, r²SCAN single point with density of states, 2 runs (24 atoms, 147 k-points, 676-point k-mesh for the density of states, spin-polarised): 39 to 44 s each on 16 vCPUs (AMD EPYC).", "Of these, the runs added for the analysis of the shells (methods run: r²SCAN) used 10 vCPU-minutes.", "Of these, the runs added for the analysis of the band edges (methods run: r²SCAN) used 12 vCPU-minutes.", "A calculation may also rest on runs that weren't added for it."]}}